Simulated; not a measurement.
{"formula": "Ag2SnF7", "space_group": "C2/c", "property": "magnetic ordering temperature, exchange couplings and magnons", "method": {"name": "r²SCAN fit to collinear orders' energies, with a classical Monte Carlo", "program": "The DFT code and UppASD 6.0.2", "known_error": "Our tests had too few crystals with such spins to give its error."}, "notes": ["Those differ slightly, which adds to the error of any difference between the runs, and can by itself fail a check.", "These values belong to the calculated collinear order, which may well not be the real one, and another order would have others.", "The Curie–Weiss temperature is much rougher than an ordering temperature, and can have the wrong sign where couplings compete.", "A coupling's neighbours are the number of such pairs that an atom of its first site has, on average.", "With the same couplings, quantum spins S would have mean-field and Curie–Weiss temperatures (S + 1)/S times as large as these classical ones.", "The values leave out spin–orbit coupling.", "The remaining notes are on the crystal's structure and ground state.", "r²SCAN can choose the wrong magnetic order, or give one to a crystal that really has none."], "caution": "The crystal's structure or ground state is in some doubt; see the notes after the results.", "structure": {"cell": {"a": 11.772, "b": 6.48, "c": 8.548, "beta": 124.18}, "sites": [["Ag", "8f", 0.1929, 0.0708, 0.2923], ["Sn", "4e", 0, 0.6336, 0.25], ["F", "4e", 0, 0.9729, 0.25], ["F", "8f", 0.1423, 0.2989, 0.0184], ["F", "8f", 0.1311, 0.3923, 0.3306], ["F", "8f", 0.1192, 0.2778, 0.6569]], "relaxed_in": "r²SCAN", "starting_structure": "a calculated one from the Alexandria database"}, "values": {"curie_temperature_K": null, "mean_field_temperature_K": null, "curie_weiss_temperature_K": 303, "model_keeps_the_order": true, "magnon_bandwidth_meV": null, "mean_spins_with_what_they_induce_μB": {"Ag": 0.5}, "chief_couplings": [{"pair": "Ag–Ag", "distance_Å": 4.18, "neighbours": 1, "J_meV": 78.3}]}, "ground_state": {"method": "r²SCAN", "program": "dft", "energy_above_hull_meV_per_atom": 28, "magnetic_order": "ferromagnetic", "kind_of_order_is_decided_in_this_method": false}, "notes_on_the_results": {"notes": ["The couplings are from the energies of collinear orders, with the relaxed crystal held. 26 runs were made, in cells of up to 40 atoms, of which 4 are left out, for moments that changed their sizes or directions. The k-meshes have 36 to 72 points.", "They are fitted to E = −Σ J e·e over pairs of unit vectors, so a positive J favours parallel spins. There are 7 couplings, out to 5.5 Å, which take in those of longer bonds. Of the couplings, 6 are too small to tell from none, and taken as none. The fit misses the energies by 1.7 meV per spin, where those energies span 84 meV per spin. So large a misfit could hide weak couplings that matter, so the results are rough. Divalent silver is like divalent copper, for which KCuF₃ came out over four times too warm, and it has hardly been tested here. One of the orders lies 5.2 meV per spin below the calculated order.", "All of one atom's couplings add up to: Ag +78.3 meV.", "In the model this order is stable against every small turn, so no spiral, canting or other order lies lower.", "In a classical Monte Carlo (UppASD) it is disordered even at a twenty-fifth of the 303 K of mean field, so no ordering temperature or magnons are given. Its couplings of over a twentieth of the strongest join the spins only into small groups.", "The remaining notes are on the crystal's structure and ground state.", "The magnetic order is undecided, since the lowest states are too close to rank with confidence.", "The gap depends on the order: in r²SCAN and on the same k-points, another state, with opposed spins and no net moment, has a gap that is 0.06 eV wider.", "Without a U, the gap in r²SCAN of a compound with moments on an open d shell can be several times too narrow."]}, "run_times": {"this_property": ["r²SCAN single point, 19 runs (spin-polarised): from 11 s (20 atoms, 72 k-points) to 41 s (40 atoms, 50 k-points) on 16 vCPUs (AMD EPYC), summing to 7.9 min.", "r²SCAN single point, 11 runs (spin-polarised): from 45 s (20 atoms, 72 k-points) to 4.3 min (40 atoms, 48 k-points) on 16 vCPUs (AMD EPYC), summing to 19 min.", "UppASD, classical Heisenberg Monte Carlo temperature scan with the model's ground state and spin waves (4 spins and 2 couplings per cell, supercells of some thousands of spins): 10 s on 16 vCPUs (AMD EPYC).", "Together these used 7.2 vCPU-hours."]}}